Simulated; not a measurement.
{"formula": "Sr2YTaO6", "space_group": "P2_1/c", "property": "point defect", "of": {"defect": "La on Sr's site"}, "method": {"name": "r²SCAN supercell at one k-point, searched from several starting structures in PBEsol, corrected for its size, and set against HSE06's band edges", "program": "VASP 6.6.1, with our DFT code for the band edges and the permittivity, and pydefect 0.10.1 for the correction", "known_error": "Twenty donors' levels were 0.15 eV from measured ones on average, but the seven deeper than 0.1 eV were 0.4 off and the worst 1.4; formation energies were 0.5 eV off for Schottky and Frenkel pairs, nearly all in halides, and a like calculation of neutral oxygen vacancies was 0.8 eV off."}, "notes": ["Charges from +1 to −1 were calculated, in a supercell of 80 atoms whose images lie 11.6 Å apart. There, at one mean-value k-point, away from Γ, VASP relaxed ten defect structures with PBEsol, and then, with r²SCAN, the best at each charge that the defect held. A relaxation stops, often at its first step in the second functional, once it is predicted to gain under 4 meV more in the first or 8 meV in the second, and that gain is counted. One that runs out of steps may have up to 50 meV left. The size correction (after Kumagai and Oba) uses a static permittivity of 24 to 29 by axis.", "Only the nearest neighbours are listed, so longer bonds may be left out. In such a compound of Ta, HSE06's gap may be too wide as well as too narrow, and the levels' depths err with it. The edges' error also passes into the formation energies of charged states, and of those with a shallow or localised carrier.", "The remaining notes are on the crystal's structure and ground state.", "In a wide-gap oxide of Ti, V, Nb, Ta, Mo or W, the gap in r²SCAN is typically 0 to 15% below the measured edge of absorption, by our tests."], "caution": "Some of these results are doubtful; see the notes after them.", "structure": {"cell": {"a": 5.808, "b": 5.883, "c": 10.069, "beta": 125.03}, "sites": [["Sr", "4e", 0.258, 0.0362, 0.7497], ["Y", "2a", 0, 0, 0], ["Ta", "2d", 0.5, 0, 0.5], ["O", "4e", 0.1848, 0.0237, 0.2655], ["O", "4e", 0.2678, 0.6973, 0.041], ["O", "4e", 0.3502, 0.226, 0.0447]], "relaxed_in": "r²SCAN", "starting_structure": "a measured one from the Crystallography Open Database"}, "values": {"host_band_gap_eV": 5.47, "stable_charges": [1, 0], "further_charges_may_be_stable": true, "transition_levels": [{"charges": "+1/0", "above_valence_band_eV": 4.93, "below_conduction_band_eV": 0.54, "kind": "electron localised at the defect"}], "formation_energy_with_fermi_level_at_valence_band_top_eV": {"+1": -4.22, "0": 0.71}, "formation_energy_with_fermi_level_in_mid_gap_eV": -1.48, "growth_for_these_energies": {"favours_the_defect": "most", "chemical_potentials_from_elements_at_0_K_eV": {"La": -1.71, "Sr": -1.27}, "in_equilibrium_with": ["elemental Ta", "solid Y₂O₃ from the Materials Project", "solid La₂O₃ from the Materials Project", "solid La₃TaO₇ from the Materials Project"]}, "unpaired_electrons": {"+1": 0, "0": 1}, "capture_of_a_carrier": {"charge_before": 0, "captures": "hole", "zero_phonon_line_eV": 4.93, "relaxation_energy_eV": 0.95, "mean_phonon_energy_meV": 70, "huang_rhys_factor": 13.5, "classical_barrier_to_nonradiative_capture_eV": 4.2, "emission_peak_if_radiative_eV": 3.99, "emission_width_at_300_K_eV": 0.65}}, "ground_state": {"method": "r²SCAN", "program": "our DFT code", "energy_above_hull_meV_per_atom": 0, "magnetic_order": "none"}, "notes_on_the_results": {"notes": ["Aligned by the mean electrostatic potential, HSE06's valence-band top lies 0.76 eV below r²SCAN's, and its conduction-band bottom 0.29 eV above r²SCAN's, whose gap is 4.42 eV with the supercell's settings. These values leave out spin–orbit coupling, which narrows the ground state's gap by 0.05 eV. Unless it is said below, a deep level stays put while those edges move, so its depth changes by that edge's shift.", "At the level (+1/0) the electron is localised on a single Ta (one with 6 O neighbours). Its energy is taken from the orbital that it fills, in the distorted cell with that orbital empty, since r²SCAN would spread it out, and moves with the conduction-band bottom from r²SCAN to HSE06. It isn't known whether the defect can turn negative, since no starting structure put a second electron into the first one's distortion.", "At a charge of +1, it has 8 O at 2.42 to 2.87 Å, where Sr had 8 O at 2.51 to 2.92 Å. At a charge of 0 the defect has the localised electron. 55% of its orbital is on one Ta, with 17% on one La nearby. The Ta's 6 bonds to O, of 1.98 to 2.03 Å, lengthen by between 0.02 and 0.06 Å.", "At a charge of 0 the defect can capture a hole from the valence-band top, which frees 4.93 eV. The atoms then move, by 2.6 amu^½ Å in mass-weighted distance, and give 0.95 eV to phonons, so the emission peaks at 3.99 eV. Of that relaxation, 0.38 eV is the correction for the cell's size, mostly for the ions' polarisation beyond it. The motion and its forces are only those within the cell. By the forces that set off that motion, the phonons' mean energy is 70 meV, and so the Huang–Rhys factor is 13. That makes the band 0.61 eV wide at half its height in the cold, and 0.65 eV at 300 K. The two states' parabolas cross 4.2 eV up, which is the classical barrier to capture without light. Any error in HSE06's gap passes into these energies. Stiff modes rule the phonons' mean energy, so the Huang–Rhys factor is a lower bound. The hole is taken from its band's edge, though by this method it first traps itself in this crystal, by 0.72 eV, which would lower the zero-phonon line by as much. In our tests in GaN, this method's emission peaks were 0.15 to 0.9 eV too low.", "Where La has a partly filled d or f shell, its levels are less sure, since r²SCAN misplaces such a shell. At a charge of −1 the extra electrons spread widely from each of the search's usual starting structures that settled in PBEsol, whose conduction band lies too low. So four distorted starting structures were relaxed again at a k-point where that band lies 0.19 eV higher. None gave a settled structure with those electrons localised in the gap. A DX centre isn't ruled out.", "By this method an electron also traps itself in the perfect crystal, by 0.22 eV, so no more than the rest of its depth binds it to the defect.", "O₂ is taken as no richer than at 1000 K and 1 bar, and all else is at 0 K. With the Fermi level less than 4.22 eV above the valence-band top its energy is below zero, so it would form until it had pushed the Fermi level back."]}, "run_times": {"this_property": ["Our DFT code, r²SCAN single point (20 atoms, 36 k-points): 21 s on 4 vCPUs (Intel Xeon).", "Our DFT code, HSE06 single point with band energies (20 atoms, 24 k-points, bands at 4 k-points): 85 s on 16 vCPUs (AMD EPYC).", "Our DFT code, r²SCAN single point with band energies (20 atoms, 64 k-points, bands at 4 k-points): 37 s on 4 vCPUs (Intel Xeon).", "Our DFT code, r²SCAN DFPT Γ-point phonons, permittivity and Born charges with their ground state (20 atoms, 36 k-points, further k-points of its own for the field's response): 33 s on 16 vCPUs (AMD EPYC).", "pydefect, finite-size charge corrections, 17 runs: 2 to 3 s each on 4 vCPUs (AMD EPYC), summing to 36 s.", "Its runs, timed or not, include those on the perfect crystal, and any on an element, but not those behind its hull of competing phases."]}}